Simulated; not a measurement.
{"material": "LaC₂ on β-Ga₂O₃(100)", "family": "contacts to zinc oxide and gallium oxide", "design": {"semiconductor": "beta-Ga2O3", "face": "(100)", "contact": "LaC2"}, "name": "LaC₂ on β-Ga₂O₃(100)", "semiconductor": "beta-Ga2O3", "semiconductor_face": "(100)", "contact": "LaC2", "contact_structure": "relaxed from COD 4124622", "contact_space_group": "I4/mmm", "spin": "none, so any magnetic order is left out", "terminating_element": null, "segregated_element": null, "method": "Periodic cells of alternating semiconductor and contact, each with two interfaces and its own orientation of the contact, which takes the strain. The learned potential PET-MAD chose each cell's endings and arrangement. The DFT code then relaxed all but the semiconductor's middle in r²SCAN (PAW, 480 eV). A barrier joins r²SCAN's Fermi level to the bulk's HSE06 band edges through the electrostatic potential in that middle. It and the interface energy are means of the cell's two interfaces. The interface energy is against the bulk semiconductor and the strained contact, whose strain energy is the learned potential's, at the chemical potentials given, which are in the middle of any range that is left free, and against the pure element for any added atoms. That with no reservoir has each cell at the potentials that favour it least, of those that the two crystals allow. A relaxation has settled once its forces are under 0.12 eV/Å and the next step promises under 0.03 eV, or once they are under 0.35 eV/Å and two steps have gained under 0.03 eV.", "check_against_measurements": {"summary": "This method failed its comparison with measurements on such contacts. Against published electron barriers of 28 contacts on ZnO and β-Ga₂O₃, it was 0.57 eV off (root mean square), and 0.28 eV too low on average. The difference between two contacts was 0.75 eV off, which is worse than the 0.25 eV of predicting none, as it makes barriers vary with the metal far more than measured ones do. Compounds and interface energies are unchecked. That comparison came before the search was made to favour stoichiometric faces, and a rerun of most of its cases was still worse than predicting none. The calculated gaps of ZnO and β-Ga₂O₃ are only 2.50 and 4.19 eV, against a measured 3.35 (as quoted in Allen's thesis, University of Canterbury, 2008) and 4.88 (as quoted by Mock et al., Physical Review B 96, 245205, 2017), so hole barriers are probably too low. So these values are this method's, and aren't known to be a real contact's.", "properties": {}}, "notes": ["every interface is clean and at 0 K; the search lets the outer 3 to 4 Å of each crystal mix, which for a reactive metal can take up most or all of the contact, as that may be only 11 Å thick", "the search is short and can miss the lowest arrangement, and the barriers have no image lowering or band bending", "the k-mesh is shifted to leave out the zone's centre, so states at a band's very edge aren't sampled; a negative barrier means that the Fermi level lies in the band, and its size is rough", "in choosing the cells, any more or less O than a stoichiometric face has was priced at whichever end of the semiconductor's range of chemical potentials favours it least"], "caution": "Some of these results are doubtful; see the notes after them.", "electron_barrier_eV": 0.04, "hole_barrier_eV": 4.14, "hse06_band_gap_eV": 4.19, "interface_energy_J_per_m2": -1.02, "interface_energy_with_no_reservoir_J_per_m2": -0.05, "values_are": "means over the cells", "cells_without_a_result": 0, "barrier_standard_error_eV": 0.19, "barrier_standard_error_is": "from the 0.27 eV by which such a contact's cells usually scatter", "chemical_potentials_against_the_elements_eV": {"Ga": -2.61, "O": -1.74, "La": -0.6, "C": -0.3}, "cells": [{"contact_face": "(110)", "contact_strains_percent": [2.5, -6.4], "area_angstrom2": 70.6, "formula": "C35Ga67La22O104", "electron_barrier_eV": -0.06, "hole_barrier_eV": 4.24, "interface_energy_J_per_m2": -1.15, "rough_electron_barriers_at_the_semiconductors_upper_and_lower_faces_from_the_field_in_its_middle_eV": [-0.26, 0.15], "k_mesh": [4, 4, 1], "largest_force_eV_per_angstrom": 0.119, "relaxation_settled": true, "thickest_mixed_layer_angstrom": 3.4, "contact_atoms": 57, "contact_atoms_over_3.6_angstrom_from_the_semiconductors": 28, "structure_from_the_learned_potential": {"lattice_angstrom": [[3.038, 5.808, 0.0], [-9.115, 5.808, 0.0], [-0.46, 2.086, 40.913]], "species": ["C", "C", "La", "C", "C", "C", "C", "La", "C", "La", "La", "C", "C", "La", "C", "La", "C", "C", "C", "C", "C", "C", "La", "La", "La", "O", "O", "O", "O", "O", "O", "O", "O", "Ga", "Ga", "Ga", "Ga", "Ga", "Ga", "Ga", "O", "O", "O", "O", "O", "O", "O", "O", "Ga", "Ga", "Ga", "Ga", "Ga", "Ga", "O", "Ga", "Ga", "O", "O", "O", "O", "O", "O", "O", "O", "O", "O", "O", "O", "O", "O", "O", "Ga", "Ga", "Ga", "Ga", "Ga", "Ga", "Ga", "Ga", "O", "O", "O", "O", "O", "O", "O", "O", "Ga", "Ga", "Ga", "Ga", "Ga", "Ga", "Ga", "Ga", "O", "O", "O", "O", "O", "O", "O", "O", "O", "O", "O", "O", "O", "O", "O", "O", "Ga", "Ga", "Ga", "Ga", "Ga", "Ga", "Ga", "Ga", "O", "O", "O", "O", "O", "O", "O", "O", "Ga", "Ga", "Ga", "Ga", "Ga", "Ga", "Ga", "Ga", "O", "O", "O", "O", "O", "O", "O", "O", "O", "O", "O", "O", "O", "Ga", "O", "O", "Ga", "Ga", "O", "Ga", "Ga", "Ga", "Ga", "Ga", "O", "O", "O", "O", "O", "O", "O", "O", "Ga", "Ga", "Ga", "Ga", "Ga", "Ga", "O", "O", "Ga", "O", "Ga", "O", "O", "O", "O", "O", "La", "Ga", "O", "Ga", "O", "O", "La", "O", "O", "Ga", "La", "O", "Ga", "La", "O", "La", "C", "O", "C", "C", "C", "La", "C", "La", "La", "C", "La", "C", "C", "C", "C", "C", "C", "C", "C", "C", "La", "La", "La", "La", "C", "C", "C", "C"], "cartesian_positions_angstrom": [[-2.954, 8.954, -17.31], [-2.561, 3.9, -16.703], [-4.672, 5.688, -16.911], [-6.561, 7.787, -16.842], [-7.168, 6.65, -16.834], [1.212, 5.269, -16.69], [-2.027, 5.073, -16.702], [-0.02, 2.936, -16.786], [1.761, 6.422, -16.681], [-5.353, 10.13, -16.814], [-0.78, 7.393, -16.744], [-2.952, 8.97, -16.036], [-4.259, 6.466, -14.171], [-6.853, 7.162, -14.016], [-4.86, 5.346, -14.092], [-2.283, 4.615, -13.943], [-0.259, 2.375, -13.992], [-0.928, 6.902, -14.016], [0.232, 3.559, -13.984], [-5.163, 10.68, -14.064], [-5.688, 9.525, -13.98], [-3.454, 2.252, -13.907], [1.51, 5.865, -13.626], [-3.048, 8.829, -13.556], [0.002, 2.935, -11.273], [-7.177, 7.304, -11.364], [-1.928, 4.384, -11.329], [-1.876, 1.444, -11.283], [1.882, 4.427, -11.262], [-1.661, 7.493, -11.025], [-4.442, 7.491, -11.034], [-4.669, 4.194, -11.014], [-4.411, 9.999, -11.024], [-3.198, 2.885, -10.816], [-5.916, 8.788, -10.817], [-3.038, 8.739, -10.492], [-7.501, 5.846, -10.156], [-1.606, 5.85, -10.14], [-4.555, 5.847, -10.103], [1.522, 5.843, -10.076], [0.066, 0.204, -9.169], [-0.056, 5.736, -9.156], [-6.052, 5.882, -9.044], [-3.061, 5.85, -9.037], [-0.003, 2.926, -8.934], [-3.038, 2.883, -8.931], [-6.076, 8.737, -8.937], [-3.039, 8.714, -8.686], [1.5, 2.943, -7.877], [-1.499, 2.946, -7.868], [-4.49, 2.946, -7.748], [-4.627, 8.757, -7.748], [0.002, 0.015, -7.077], [-0.003, 5.746, -7.066], [1.543, 4.6, -7.134], [-6.078, 5.766, -7.05], [-3.03, 5.771, -7.046], [-1.523, 4.551, -7.025], [-4.592, 10.415, -7.04], [-4.538, 4.575, -6.981], [-1.529, 1.343, -6.959], [-7.592, 7.176, -6.926], [-1.483, 7.126, -6.911], [-4.581, 7.144, -6.89], [-3.028, 5.968, -5.078], [0.018, 5.952, -5.095], [-6.09, 5.959, -5.081], [-0.011, 0.158, -5.094], [-3.038, 8.578, -4.931], [-3.038, 2.77, -4.931], [-6.076, 8.578, -4.931], [0.0, 2.77, -4.931], [-1.519, 7.369, -4.864], [-1.519, 1.561, -4.864], [-4.557, 7.369, -4.864], [-7.596, 7.369, -4.864], [-3.038, 4.38, -4.054], [0.0, 4.38, -4.054], [-6.076, 4.38, -4.054], [-6.076, 10.188, -4.054], [-1.519, 4.423, -3.02], [1.519, 4.423, -3.02], [-4.557, 4.423, -3.02], [-4.557, 10.231, -3.02], [-1.519, 7.234, -2.931], [-1.519, 1.426, -2.931], [-4.557, 7.234, -2.931], [-7.596, 7.234, -2.931], [0.0, 7.276, -1.897], [0.0, 1.469, -1.897], [-3.038, 7.276, -1.897], [-6.076, 7.276, -1.897], [-1.519, 4.288, -1.087], [1.519, 4.288, -1.087], [-4.557, 4.288, -1.087], [-4.557, 10.096, -1.087], [0.0, 3.079, -1.02], [-6.076, 8.886, -1.02], [-3.038, 3.079, -1.02], [-3.038, 8.886, -1.02], [0.0, 5.69, -0.913], [-6.076, 11.498, -0.913], [-3.038, 5.69, -0.913], [-6.076, 5.69, -0.913], [-1.519, 4.504, 0.913], [1.519, 4.504, 0.913], [-4.557, 4.504, 0.913], [-4.557, 10.312, 0.913], [-1.519, 7.116, 1.02], [-1.519, 1.308, 1.02], [-4.557, 7.116, 1.02], [-7.596, 7.116, 1.02], [0.0, 5.907, 1.087], [0.0, 0.099, 1.087], [-3.038, 5.907, 1.087], [-6.076, 5.907, 1.087], [-1.519, 2.918, 1.897], [1.519, 2.918, 1.897], [-4.557, 2.918, 1.897], [-4.557, 8.726, 1.897], [0.0, 2.961, 2.931], [-6.076, 8.769, 2.931], [-3.038, 2.961, 2.931], [-3.038, 8.769, 2.931], [0.0, 5.772, 3.02], [-6.076, 11.58, 3.02], [-3.038, 5.772, 3.02], [-6.076, 5.772, 3.02], [1.519, 5.814, 4.054], [-7.596, 5.814, 4.054], [-1.519, 5.814, 4.054], [-4.557, 5.814, 4.054], [0.0, 2.826, 4.864], [-6.076, 8.634, 4.864], [-3.038, 2.826, 4.864], [-3.038, 8.634, 4.864], [-7.596, 7.424, 4.931], [-4.557, 7.424, 4.931], [-1.519, 1.616, 4.931], [-1.519, 7.424, 4.931], [1.528, 4.238, 5.096], [-4.577, 10.054, 5.091], [-1.498, 4.238, 5.076], [-4.566, 4.235, 5.066], [-3.063, 8.874, 6.901], [-3.0, 3.048, 6.896], [0.017, 3.028, 6.953], [-6.104, 8.849, 6.955], [-3.039, 5.663, 6.982], [-4.558, 4.463, 6.984], [0.04, 5.667, 7.035], [-6.099, 5.669, 7.084], [-4.597, 10.283, 7.031], [-1.491, 4.463, 7.016], [-6.105, 11.493, 7.124], [1.516, 4.436, 7.071], [-3.057, 7.274, 7.818], [0.055, 7.286, 7.873], [-6.084, 7.279, 7.939], [-0.01, 1.491, 7.999], [-4.516, 4.285, 8.893], [-1.519, 7.286, 8.862], [-4.537, 7.33, 8.979], [-4.626, 10.146, 8.997], [-1.467, 4.406, 8.963], [-1.536, 1.526, 9.076], [-7.58, 7.303, 9.103], [1.47, 4.284, 9.11], [-6.07, 4.234, 9.822], [-2.999, 4.37, 9.89], [-6.109, 10.07, 10.064], [-0.037, 4.503, 10.112], [-1.535, 7.276, 10.738], [-4.453, 7.282, 10.913], [-5.905, 5.742, 10.922], [-2.934, 8.581, 10.993], [-7.552, 6.81, 10.938], [-3.018, 5.905, 11.009], [-1.56, 1.514, 11.055], [-3.202, 2.911, 11.081], [2.963, 5.851, 11.086], [-0.076, 6.096, 11.126], [-0.393, 3.096, 11.258], [-5.702, 8.806, 11.356], [-4.489, 4.36, 12.676], [-6.523, 7.784, 12.894], [-4.701, 7.01, 12.995], [-1.097, 3.586, 12.992], [-1.3, 1.515, 13.082], [-1.867, 7.956, 13.45], [-6.021, 11.001, 13.567], [0.673, 4.432, 13.651], [-6.688, 4.314, 13.797], [-3.626, 8.207, 14.04], [-0.274, 6.545, 14.301], [-6.341, 8.754, 14.454], [-2.612, 4.19, 15.46], [0.612, 2.952, 15.489], [-8.19, 6.324, 15.656], [-5.984, 5.653, 15.7], [-3.936, 7.778, 15.979], [-0.76, 4.918, 16.078], [-2.155, 2.26, 16.154], [-3.1, 8.661, 16.362], [-2.131, 1.994, 17.446], [-0.485, 5.292, 18.346], [-7.752, 8.785, 18.18], [-4.267, 3.397, 18.33], [-8.903, 6.392, 18.211], [-7.141, 9.906, 18.187], [-4.963, 8.067, 18.48], [-6.185, 5.731, 18.308], [-3.093, 5.77, 18.642], [-6.811, 4.611, 18.407], [-2.537, 6.911, 18.741], [-2.14, 1.756, 18.754], [-8.571, 7.01, 21.113], [-4.755, 8.527, 21.26], [-3.964, 4.166, 21.309], [-0.22, 5.573, 21.278], [-7.342, 9.342, 21.208], [-6.532, 5.045, 21.081], [-2.76, 6.51, 21.398], [-2.001, 2.076, 21.282], [-9.136, 5.861, 21.133], [-5.331, 7.372, 21.246], [-4.526, 3.021, 21.266], [-0.776, 4.424, 21.211]]}, "structure_relaxed_in_r2scan": {"lattice_angstrom": [[3.038, 5.808, 0.0], [-9.115, 5.808, 0.0], [-0.47, 2.006, 40.963]], "species": ["C", "C", "La", "C", "C", "C", "C", "La", "C", "La", "La", "C", "C", "La", "C", "La", "C", "C", "C", "C", "C", "C", "La", "La", "La", "O", "O", "O", "O", "O", "O", "O", "O", "Ga", "Ga", "Ga", "Ga", "Ga", "Ga", "Ga", "O", "O", "O", "O", "O", "O", "O", "O", "Ga", "Ga", "Ga", "Ga", "Ga", "Ga", "O", "Ga", "Ga", "O", "O", "O", "O", "O", "O", "O", "O", "O", "O", "O", "O", "O", "O", "O", "Ga", "Ga", "Ga", "Ga", "Ga", "Ga", "Ga", "Ga", "O", "O", "O", "O", "O", "O", "O", "O", "Ga", "Ga", "Ga", "Ga", "Ga", "Ga", "Ga", "Ga", "O", "O", "O", "O", "O", "O", "O", "O", "O", "O", "O", "O", "O", "O", "O", "O", "Ga", "Ga", "Ga", "Ga", "Ga", "Ga", "Ga", "Ga", "O", "O", "O", "O", "O", "O", "O", "O", "Ga", "Ga", "Ga", "Ga", "Ga", "Ga", "Ga", "Ga", "O", "O", "O", "O", "O", "O", "O", "O", "O", "O", "O", "O", "O", "Ga", "O", "O", "Ga", "Ga", "O", "Ga", "Ga", "Ga", "Ga", "Ga", "O", "O", "O", "O", "O", "O", "O", "O", "Ga", "Ga", "Ga", "Ga", "Ga", "Ga", "O", "O", "Ga", "O", "Ga", "O", "O", "O", "O", "O", "La", "Ga", "O", "Ga", "O", "O", "La", "O", "O", "Ga", "La", "O", "Ga", "La", "O", "La", "C", "O", "C", "C", "C", "La", "C", "La", "La", "C", "La", "C", "C", "C", "C", "C", "C", "C", "C", "C", "La", "La", "La", "La", "C", "C", "C", "C"], "cartesian_positions_angstrom": [[-2.947, 8.958, -17.364], [-2.594, 3.877, -16.764], [-4.669, 5.667, -16.935], [-6.518, 7.818, -16.898], [-7.134, 6.681, -16.884], [1.202, 5.277, -16.762], [-2.034, 5.046, -16.739], [-0.016, 2.948, -16.78], [1.774, 6.429, -16.752], [-5.311, 10.158, -16.864], [-0.821, 7.396, -16.773], [-2.958, 8.95, -16.085], [-4.256, 6.491, -14.176], [-6.852, 7.193, -14.101], [-4.863, 5.364, -14.129], [-2.288, 4.616, -14.022], [-0.285, 2.386, -14.058], [-0.974, 6.916, -13.945], [0.247, 3.57, -14.058], [-5.129, 10.7, -14.003], [-5.706, 9.569, -13.893], [-3.445, 2.235, -13.772], [1.505, 5.879, -13.973], [-3.052, 8.846, -13.649], [-0.002, 2.94, -11.427], [-7.19, 7.31, -11.277], [-1.923, 4.384, -11.257], [-1.861, 1.487, -11.139], [1.864, 4.375, -11.108], [-1.658, 7.492, -10.912], [-4.454, 7.494, -10.96], [-4.668, 4.192, -10.951], [-4.423, 9.997, -10.917], [-3.189, 2.882, -10.802], [-5.931, 8.789, -10.773], [-3.04, 8.739, -10.468], [-7.513, 5.86, -10.115], [-1.602, 5.833, -10.097], [-4.559, 5.845, -10.084], [1.521, 5.845, -10.038], [0.06, 0.166, -9.076], [-0.055, 5.758, -9.07], [-6.052, 5.874, -8.987], [-3.07, 5.844, -8.982], [-0.002, 2.922, -8.94], [-3.044, 2.905, -8.876], [-6.069, 8.727, -8.865], [-3.04, 8.723, -8.641], [1.481, 2.944, -7.883], [-1.484, 2.944, -7.883], [-4.493, 2.949, -7.734], [-4.621, 8.762, -7.723], [-0.0, 0.0, -7.082], [-0.005, 5.738, -7.072], [1.535, 4.577, -7.045], [-6.078, 5.761, -7.046], [-3.03, 5.753, -7.043], [-1.52, 4.535, -6.969], [-4.586, 10.402, -6.947], [-4.543, 4.564, -6.904], [-1.525, 1.349, -6.907], [-7.597, 7.178, -6.879], [-1.491, 7.128, -6.86], [-4.577, 7.143, -6.84], [-3.026, 5.974, -5.036], [0.015, 5.962, -5.051], [-6.09, 5.97, -5.035], [-0.013, 0.167, -5.048], [-3.038, 8.578, -4.931], [-3.038, 2.77, -4.931], [-6.076, 8.578, -4.931], [0.0, 2.77, -4.931], [-1.519, 7.369, -4.864], [-1.519, 1.561, -4.864], [-4.557, 7.369, -4.864], [-7.596, 7.369, -4.864], [-3.038, 4.38, -4.054], [0.0, 4.38, -4.054], [-6.076, 4.38, -4.054], [-6.076, 10.188, -4.054], [-1.519, 4.423, -3.02], [1.519, 4.423, -3.02], [-4.557, 4.423, -3.02], [-4.557, 10.231, -3.02], [-1.519, 7.234, -2.931], [-1.519, 1.426, -2.931], [-4.557, 7.234, -2.931], [-7.596, 7.234, -2.931], [0.0, 7.276, -1.897], [0.0, 1.469, -1.897], [-3.038, 7.276, -1.897], [-6.076, 7.276, -1.897], [-1.519, 4.288, -1.087], [1.519, 4.288, -1.087], [-4.557, 4.288, -1.087], [-4.557, 10.096, -1.087], [0.0, 3.079, -1.02], [-6.076, 8.886, -1.02], [-3.038, 3.079, -1.02], [-3.038, 8.886, -1.02], [0.0, 5.69, -0.913], [-6.076, 11.498, -0.913], [-3.038, 5.69, -0.913], [-6.076, 5.69, -0.913], [-1.519, 4.504, 0.913], [1.519, 4.504, 0.913], [-4.557, 4.504, 0.913], [-4.557, 10.312, 0.913], [-1.519, 7.116, 1.02], [-1.519, 1.308, 1.02], [-4.557, 7.116, 1.02], [-7.596, 7.116, 1.02], [0.0, 5.907, 1.087], [0.0, 0.099, 1.087], [-3.038, 5.907, 1.087], [-6.076, 5.907, 1.087], [-1.519, 2.918, 1.897], [1.519, 2.918, 1.897], [-4.557, 2.918, 1.897], [-4.557, 8.726, 1.897], [0.0, 2.961, 2.931], [-6.076, 8.769, 2.931], [-3.038, 2.961, 2.931], [-3.038, 8.769, 2.931], [0.0, 5.772, 3.02], [-6.076, 11.58, 3.02], [-3.038, 5.772, 3.02], [-6.076, 5.772, 3.02], [1.519, 5.814, 4.054], [-7.596, 5.814, 4.054], [-1.519, 5.814, 4.054], [-4.557, 5.814, 4.054], [0.0, 2.826, 4.864], [-6.076, 8.634, 4.864], [-3.038, 2.826, 4.864], [-3.038, 8.634, 4.864], [-7.596, 7.424, 4.931], [-4.557, 7.424, 4.931], [-1.519, 1.616, 4.931], [-1.519, 7.424, 4.931], [1.524, 4.231, 5.055], [-4.572, 10.045, 5.052], [-1.505, 4.231, 5.04], [-4.563, 4.228, 5.033], [-3.056, 8.871, 6.865], [-3.01, 3.05, 6.868], [0.01, 3.04, 6.907], [-6.098, 8.858, 6.903], [-3.034, 5.674, 6.936], [-4.554, 4.47, 6.982], [0.031, 5.681, 6.985], [-6.095, 5.678, 7.017], [-4.592, 10.292, 7.022], [-1.494, 4.471, 7.011], [-6.103, 11.502, 7.053], [1.514, 4.45, 7.067], [-3.052, 7.274, 7.824], [0.046, 7.286, 7.883], [-6.09, 7.283, 7.919], [-0.016, 1.492, 7.977], [-4.521, 4.31, 8.878], [-1.522, 7.29, 8.86], [-4.542, 7.322, 8.937], [-4.621, 10.152, 8.963], [-1.47, 4.4, 8.939], [-1.534, 1.522, 9.047], [-7.59, 7.302, 9.05], [1.48, 4.316, 9.062], [-6.074, 4.27, 9.83], [-3.0, 4.375, 9.888], [-6.104, 10.096, 10.054], [-0.03, 4.495, 10.091], [-1.54, 7.295, 10.766], [-4.467, 7.299, 10.9], [-5.919, 5.781, 10.904], [-2.963, 8.591, 10.946], [-7.559, 6.914, 10.93], [-3.022, 5.928, 10.963], [-1.56, 1.505, 11.083], [-3.202, 2.908, 11.045], [2.983, 5.866, 11.086], [-0.069, 6.096, 11.082], [-0.343, 3.064, 11.218], [-5.81, 8.722, 11.253], [-4.471, 4.399, 12.708], [-6.53, 7.714, 12.974], [-4.674, 7.052, 12.938], [-1.092, 3.62, 12.949], [-1.317, 1.548, 13.089], [-1.841, 7.946, 13.364], [-6.015, 10.99, 13.629], [0.638, 4.434, 13.7], [-6.679, 4.297, 13.735], [-3.593, 8.203, 14.018], [-0.296, 6.567, 14.38], [-6.335, 8.772, 14.456], [-2.6, 4.25, 15.507], [0.582, 2.911, 15.552], [-8.247, 6.307, 15.583], [-5.996, 5.617, 15.775], [-3.886, 7.735, 15.932], [-0.803, 4.936, 16.122], [-2.258, 2.341, 16.176], [-3.094, 8.668, 16.318], [-2.112, 2.034, 17.46], [-0.445, 5.293, 18.428], [-7.722, 8.764, 18.168], [-4.305, 3.427, 18.442], [-8.822, 6.338, 18.371], [-7.117, 9.896, 18.205], [-4.969, 8.007, 18.465], [-6.181, 5.649, 18.327], [-3.06, 5.801, 18.626], [-6.819, 4.512, 18.409], [-2.493, 6.941, 18.741], [-2.11, 1.741, 18.745], [-8.563, 6.968, 21.187], [-4.736, 8.448, 21.252], [-3.966, 4.061, 21.301], [-0.193, 5.489, 21.303], [-7.329, 9.294, 21.255], [-6.531, 4.988, 21.108], [-2.774, 6.406, 21.435], [-1.999, 2.006, 21.38], [-9.132, 5.816, 21.187], [-5.339, 7.31, 21.241], [-4.546, 2.922, 21.327], [-0.793, 4.362, 21.226]]}}, {"contact_face": "(112)", "contact_strains_percent": [5.6, 3.9], "area_angstrom2": 52.9, "formula": "C23Ga54La16O83", "electron_barrier_eV": 0.14, "hole_barrier_eV": 4.04, "interface_energy_J_per_m2": -0.89, "rough_electron_barriers_at_the_semiconductors_upper_and_lower_faces_from_the_field_in_its_middle_eV": [0.35, -0.06], "k_mesh": [6, 4, 1], "largest_force_eV_per_angstrom": 0.101, "relaxation_settled": true, "thickest_mixed_layer_angstrom": 2.6, "contact_atoms": 39, "contact_atoms_over_3.6_angstrom_from_the_semiconductors": 15, "structure_from_the_learned_potential": {"lattice_angstrom": [[0.0, 5.808, 0.0], [-9.115, 0.0, 0.0], [-0.09, 2.451, 41.354]], "species": ["C", "La", "La", "C", "C", "C", "Ga", "O", "La", "C", "La", "Ga", "O", "Ga", "O", "O", "O", "La", "O", "O", "O", "Ga", "O", "Ga", "O", "Ga", "O", "Ga", "Ga", "Ga", "O", "O", "O", "O", "O", "O", "Ga", "Ga", "Ga", "Ga", "O", "Ga", "Ga", "O", "O", "O", "O", "O", "O", "O", "O", "O", "O", "O", "Ga", "Ga", "Ga", "Ga", "Ga", "Ga", "O", "O", "O", "O", "O", "O", "Ga", "Ga", "Ga", "Ga", "Ga", "Ga", "O", "O", "O", "O", "O", "O", "O", "O", "O", "O", "O", "O", "Ga", "Ga", "Ga", "Ga", "Ga", "Ga", "O", "O", "O", "O", "O", "O", "Ga", "Ga", "Ga", "Ga", "Ga", "Ga", "O", "O", "O", "O", "O", "O", "O", "O", "O", "O", "O", "O", "Ga", "Ga", "Ga", "Ga", "Ga", "Ga", "O", "O", "O", "O", "O", "O", "Ga", "Ga", "Ga", "O", "Ga", "Ga", "Ga", "O", "O", "O", "O", "O", "O", "O", "O", "La", "Ga", "O", "Ga", "La", "O", "La", "C", "O", "Ga", "C", "C", "C", "La", "La", "C", "C", "C", "La", "La", "C", "C", "C", "C", "C", "La", "La", "C", "C", "C", "C", "La", "La", "C", "C"], "cartesian_positions_angstrom": [[-5.028, 3.802, -17.013], [-5.292, 0.999, -16.756], [-1.047, 0.651, -16.608], [-0.774, 3.585, -16.75], [-6.094, 3.825, -16.289], [-1.538, 3.518, -15.73], [-7.514, 1.073, -14.853], [-8.961, -0.054, -14.476], [-4.194, 4.33, -14.466], [-3.103, 0.953, -14.297], [-7.608, 3.864, -14.055], [-1.87, 2.486, -13.985], [-5.996, 0.09, -13.964], [-4.692, 1.342, -13.166], [-5.714, 2.914, -13.064], [-0.292, 2.811, -12.979], [-2.81, 3.636, -12.809], [-1.3, 5.6, -12.699], [-7.65, 4.288, -11.245], [-4.518, 1.493, -11.221], [-7.587, 1.627, -11.126], [-6.103, 2.972, -10.978], [-1.556, 1.509, -10.961], [-9.115, 2.84, -10.916], [-4.579, 4.202, -10.948], [-3.016, 3.031, -10.871], [-1.458, 4.298, -10.727], [-7.568, 0.034, -10.143], [-4.575, -0.004, -10.045], [-1.51, 0.072, -9.664], [-6.099, 0.044, -9.062], [-6.086, 2.868, -9.027], [-9.095, 2.87, -8.98], [-8.979, 0.091, -8.972], [-3.053, 2.856, -8.966], [-3.138, 0.095, -8.942], [-4.584, 2.908, -7.914], [-7.581, 2.898, -7.911], [-1.51, 2.919, -7.907], [-6.084, 5.736, -7.052], [-1.514, 4.578, -7.146], [-9.065, 5.739, -7.017], [-3.078, 5.742, -7.005], [-4.578, 4.513, -7.038], [-7.576, 4.499, -7.02], [-1.513, 1.343, -6.937], [-4.582, 1.343, -6.91], [-7.575, 1.338, -6.901], [-3.031, 0.146, -5.079], [-0.009, 0.145, -5.08], [-6.074, 0.145, -5.076], [-3.038, 2.77, -4.931], [0.0, 2.77, -4.931], [-6.076, 2.77, -4.931], [-1.519, 1.561, -4.864], [-7.596, 1.561, -4.864], [-4.557, 1.561, -4.864], [-3.038, 4.38, -4.054], [0.0, 4.38, -4.054], [-6.076, 4.38, -4.054], [-1.519, 4.423, -3.02], [-7.596, 4.423, -3.02], [-4.557, 4.423, -3.02], [-1.519, 1.426, -2.931], [-7.596, 1.426, -2.931], [-4.557, 1.426, -2.931], [0.0, 1.469, -1.897], [-6.076, 1.469, -1.897], [-3.038, 1.469, -1.897], [-1.519, 4.288, -1.087], [-7.596, 4.288, -1.087], [-4.557, 4.288, -1.087], [0.0, 3.079, -1.02], [-6.076, 3.079, -1.02], [-3.038, 3.079, -1.02], [0.0, 5.69, -0.913], [-6.076, 5.69, -0.913], [-3.038, 5.69, -0.913], [-1.519, 4.504, 0.913], [-7.596, 4.504, 0.913], [-4.557, 4.504, 0.913], [-1.519, 1.308, 1.02], [-7.596, 1.308, 1.02], [-4.557, 1.308, 1.02], [0.0, 0.099, 1.087], [-6.076, 0.099, 1.087], [-3.038, 0.099, 1.087], [-1.519, 2.918, 1.897], [-7.596, 2.918, 1.897], [-4.557, 2.918, 1.897], [0.0, 2.961, 2.931], [-6.076, 2.961, 2.931], [-3.038, 2.961, 2.931], [0.0, 5.772, 3.02], [-6.076, 5.772, 3.02], [-3.038, 5.772, 3.02], [-7.596, 0.006, 4.054], [-4.557, 0.006, 4.054], [-1.519, 0.006, 4.054], [0.0, 2.826, 4.864], [-6.076, 2.826, 4.864], [-3.038, 2.826, 4.864], [-7.596, 1.616, 4.931], [-4.557, 1.616, 4.931], [-1.519, 1.616, 4.931], [-7.602, 4.237, 5.066], [-4.547, 4.237, 5.07], [-1.522, 4.237, 5.07], [-6.093, 3.055, 6.889], [-9.112, 3.048, 6.909], [-3.024, 3.041, 6.932], [-6.095, 5.696, 6.988], [-9.108, 5.68, 7.015], [-3.029, 5.643, 7.067], [-4.584, 4.473, 7.008], [-1.497, 4.453, 7.022], [-7.594, 4.468, 7.031], [-3.04, 1.464, 7.904], [-6.086, 1.487, 7.884], [0.003, 1.476, 7.894], [-4.575, 1.453, 8.948], [-4.635, 4.306, 8.929], [-7.603, 1.55, 8.979], [-1.503, 1.431, 8.988], [-1.444, 4.317, 8.992], [-7.582, 4.394, 9.0], [-3.064, 4.305, 9.798], [-6.08, 4.444, 10.042], [-9.066, 4.44, 10.032], [-3.049, 2.692, 10.789], [-4.601, 1.456, 10.908], [-1.648, 1.204, 10.889], [-7.527, 1.505, 10.907], [-6.057, 2.902, 11.071], [-3.123, 5.724, 11.005], [-6.066, 0.219, 11.009], [-9.074, 0.185, 11.079], [-9.005, 2.97, 11.192], [-1.698, 1.382, 12.776], [-4.616, 1.882, 12.939], [-7.471, 1.698, 13.005], [-2.8, 3.528, 12.985], [-8.655, 3.192, 13.062], [-7.22, 4.491, 13.282], [-5.932, 3.156, 13.407], [-0.104, 0.225, 13.845], [-4.498, 4.299, 14.32], [-5.688, 0.41, 14.506], [-0.711, 3.616, 14.515], [-6.225, 2.618, 15.318], [-1.93, 2.31, 15.528], [-7.508, -0.093, 16.347], [-8.695, 0.432, 16.468], [-0.757, 1.024, 16.46], [-8.255, 3.213, 16.444], [-4.496, 3.469, 16.686], [-4.424, 6.11, 17.327], [-1.696, 3.528, 18.218], [-6.333, 3.236, 18.52], [-6.991, 0.366, 18.864], [-2.006, 0.491, 18.518], [-2.706, 3.319, 18.964], [-7.394, 3.258, 19.221], [-4.534, 0.266, 18.625], [-9.036, 0.384, 20.4], [-4.49, 0.352, 20.008], [-4.857, 3.253, 20.767], [-0.395, 3.301, 20.784], [-0.974, 0.373, 21.13], [-5.455, 0.344, 21.039], [-6.995, 3.268, 22.465], [-2.412, 3.246, 22.334], [-3.161, 0.348, 22.566], [-7.413, 0.368, 22.67], [-8.056, 3.216, 23.199], [-3.428, 3.282, 23.148]]}, "structure_relaxed_in_r2scan": {"lattice_angstrom": [[0.0, 5.808, 0.0], [-9.115, 0.0, 0.0], [-0.256, 2.321, 41.473]], "species": ["C", "La", "La", "C", "C", "C", "Ga", "O", "La", "C", "La", "Ga", "O", "Ga", "O", "O", "O", "La", "O", "O", "O", "Ga", "O", "Ga", "O", "Ga", "O", "Ga", "Ga", "Ga", "O", "O", "O", "O", "O", "O", "Ga", "Ga", "Ga", "Ga", "O", "Ga", "Ga", "O", "O", "O", "O", "O", "O", "O", "O", "O", "O", "O", "Ga", "Ga", "Ga", "Ga", "Ga", "Ga", "O", "O", "O", "O", "O", "O", "Ga", "Ga", "Ga", "Ga", "Ga", "Ga", "O", "O", "O", "O", "O", "O", "O", "O", "O", "O", "O", "O", "Ga", "Ga", "Ga", "Ga", "Ga", "Ga", "O", "O", "O", "O", "O", "O", "Ga", "Ga", "Ga", "Ga", "Ga", "Ga", "O", "O", "O", "O", "O", "O", "O", "O", "O", "O", "O", "O", "Ga", "Ga", "Ga", "Ga", "Ga", "Ga", "O", "O", "O", "O", "O", "O", "Ga", "Ga", "Ga", "O", "Ga", "Ga", "Ga", "O", "O", "O", "O", "O", "O", "O", "O", "La", "Ga", "O", "Ga", "La", "O", "La", "C", "O", "Ga", "C", "C", "C", "La", "La", "C", "C", "C", "La", "La", "C", "C", "C", "C", "C", "La", "La", "C", "C", "C", "C", "La", "La", "C", "C"], "cartesian_positions_angstrom": [[-4.933, 3.955, -17.069], [-5.083, 1.175, -16.811], [-0.762, 0.777, -16.657], [-0.704, 3.708, -16.718], [-5.999, 3.872, -16.27], [-1.419, 3.526, -15.665], [-7.245, 0.856, -14.858], [-8.909, 0.037, -14.396], [-4.263, 4.362, -14.439], [-3.141, 0.922, -14.22], [-7.631, 3.778, -14.244], [-1.872, 2.455, -13.978], [-6.022, -0.02, -13.61], [-4.73, 1.33, -13.094], [-5.814, 2.861, -12.969], [-0.308, 2.93, -12.934], [-2.874, 3.552, -12.778], [-1.334, 5.498, -12.794], [-7.673, 4.276, -11.118], [-4.503, 1.506, -11.134], [-7.612, 1.637, -11.032], [-6.138, 3.001, -11.001], [-1.554, 1.504, -10.962], [-9.13, 2.856, -10.943], [-4.59, 4.201, -10.873], [-3.044, 3.004, -10.879], [-1.492, 4.286, -10.713], [-7.59, 0.039, -10.099], [-4.582, 0.002, -10.005], [-1.523, 0.077, -9.722], [-6.108, 0.053, -9.006], [-6.096, 2.879, -8.988], [-9.122, 2.873, -8.945], [-9.025, 0.075, -8.928], [-3.056, 2.86, -8.932], [-3.121, 0.081, -8.902], [-4.593, 2.914, -7.914], [-7.599, 2.901, -7.918], [-1.523, 2.923, -7.896], [-6.092, 5.731, -7.051], [-1.525, 4.547, -7.032], [-9.084, 5.728, -7.012], [-3.075, 5.734, -6.996], [-4.583, 4.509, -6.986], [-7.588, 4.494, -6.975], [-1.522, 1.344, -6.883], [-4.584, 1.344, -6.875], [-7.586, 1.337, -6.868], [-3.041, 0.156, -5.04], [-0.007, 0.154, -5.043], [-6.079, 0.154, -5.042], [-3.038, 2.77, -4.931], [0.0, 2.77, -4.931], [-6.076, 2.77, -4.931], [-1.519, 1.561, -4.864], [-7.596, 1.561, -4.864], [-4.557, 1.561, -4.864], [-3.038, 4.38, -4.054], [0.0, 4.38, -4.054], [-6.076, 4.38, -4.054], [-1.519, 4.423, -3.02], [-7.596, 4.423, -3.02], [-4.557, 4.423, -3.02], [-1.519, 1.426, -2.931], [-7.596, 1.426, -2.931], [-4.557, 1.426, -2.931], [0.0, 1.469, -1.897], [-6.076, 1.469, -1.897], [-3.038, 1.469, -1.897], [-1.519, 4.288, -1.087], [-7.596, 4.288, -1.087], [-4.557, 4.288, -1.087], [0.0, 3.079, -1.02], [-6.076, 3.079, -1.02], [-3.038, 3.079, -1.02], [0.0, 5.69, -0.913], [-6.076, 5.69, -0.913], [-3.038, 5.69, -0.913], [-1.519, 4.504, 0.913], [-7.596, 4.504, 0.913], [-4.557, 4.504, 0.913], [-1.519, 1.308, 1.02], [-7.596, 1.308, 1.02], [-4.557, 1.308, 1.02], [0.0, 0.099, 1.087], [-6.076, 0.099, 1.087], [-3.038, 0.099, 1.087], [-1.519, 2.918, 1.897], [-7.596, 2.918, 1.897], [-4.557, 2.918, 1.897], [0.0, 2.961, 2.931], [-6.076, 2.961, 2.931], [-3.038, 2.961, 2.931], [0.0, 5.772, 3.02], [-6.076, 5.772, 3.02], [-3.038, 5.772, 3.02], [-7.596, 0.006, 4.054], [-4.557, 0.006, 4.054], [-1.519, 0.006, 4.054], [0.0, 2.826, 4.864], [-6.076, 2.826, 4.864], [-3.038, 2.826, 4.864], [-7.596, 1.616, 4.931], [-4.557, 1.616, 4.931], [-1.519, 1.616, 4.931], [-7.6, 4.227, 5.029], [-4.553, 4.228, 5.033], [-1.52, 4.226, 5.03], [-6.092, 3.054, 6.858], [-9.116, 3.045, 6.87], [-3.022, 3.041, 6.88], [-6.094, 5.701, 6.94], [-9.113, 5.682, 6.953], [-3.026, 5.658, 6.984], [-4.58, 4.481, 6.998], [-1.501, 4.455, 7.017], [-7.593, 4.47, 7.024], [-3.04, 1.46, 7.887], [-6.088, 1.481, 7.891], [0.002, 1.466, 7.883], [-4.562, 1.458, 8.906], [-4.614, 4.317, 8.888], [-7.613, 1.53, 8.942], [-1.509, 1.44, 8.946], [-1.46, 4.32, 8.954], [-7.592, 4.387, 8.951], [-3.066, 4.308, 9.816], [-6.08, 4.416, 10.001], [-9.072, 4.419, 10.01], [-3.048, 2.703, 10.786], [-4.609, 1.46, 10.921], [-1.628, 1.225, 10.883], [-7.518, 1.474, 10.922], [-6.061, 2.842, 10.933], [-3.124, 5.769, 10.947], [-6.056, 0.198, 10.924], [-9.079, 0.181, 11.01], [-9.03, 2.957, 11.158], [-1.69, 1.347, 12.752], [-4.661, 1.889, 12.925], [-7.473, 1.673, 12.948], [-2.758, 3.477, 13.036], [-8.596, 3.187, 13.05], [-7.185, 4.489, 13.226], [-5.9, 3.193, 13.516], [-0.102, 0.22, 13.9], [-4.484, 4.318, 14.296], [-5.628, 0.444, 14.64], [-0.66, 3.573, 14.514], [-6.25, 2.662, 15.353], [-1.951, 2.354, 15.619], [-7.575, -0.079, 16.331], [-8.778, 0.4, 16.514], [-0.87, 0.926, 16.442], [-8.305, 3.19, 16.564], [-4.492, 3.498, 16.804], [-4.365, 6.165, 17.208], [-1.688, 3.403, 18.174], [-6.33, 3.244, 18.579], [-7.013, 0.384, 18.88], [-2.027, 0.436, 18.56], [-2.674, 3.33, 19.006], [-7.392, 3.284, 19.304], [-4.574, 0.339, 18.518], [-9.063, 0.395, 20.472], [-4.599, 0.38, 19.87], [-4.825, 3.31, 20.789], [-0.416, 3.303, 20.772], [-1.01, 0.38, 21.197], [-5.326, 0.351, 21.045], [-6.97, 3.303, 22.485], [-2.372, 3.232, 22.388], [-3.132, 0.373, 22.859], [-7.263, 0.416, 22.745], [-8.033, 3.267, 23.214], [-3.351, 3.269, 23.242]]}}], "notes_on_the_results": {"notes": ["in cells 1 and 2 one or more of the contact's atoms have at least four O neighbours, as in their oxide, which the mixed layer's thickness can miss; the barrier is that of this reacted interface", "at electron barriers under 0.31 eV the Fermi level is inside r²SCAN's own conduction band, whose electrons may hold the barrier up", "in all of its cells the two crystals have mixed, so the interface isn't abrupt: the barrier there is that of the mixed layer found, and not of the contact's own crystal and face, and the interface energy includes the heat of that reaction, as far as this thin cell and short search let it go", "the search could add or remove atoms at the chemical potentials given, as if from a reservoir, and the interface energy includes what that gained; had the two crystals been their only source, with pure elements left over, the same cells would give −0.05 J/m², or less if those elements reacted in turn", "the valence edge is the highest level on the k-mesh, without spin–orbit coupling, so the gap and the hole barrier may be a little over this method's converged values"]}, "run_times": ["structure search with the learned potential PET-MAD, 3 runs (176 to 228 atoms): 621 to 1,028 s each on 16 vCPUs (AMD EPYC).", "r²SCAN relaxation, 2 runs (176 to 228 atoms): 317 to 541 s each on 16 vCPUs (Intel Xeon).", "r²SCAN single point (228 atoms): 415 s on 60 vCPUs (AMD EPYC).", "r²SCAN single point (176 atoms): 223 s on 16 vCPUs (AMD EPYC)."]}